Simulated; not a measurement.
{"formula": "Ba5Sr3Ir2", "space_group": "Ibam", "property": "Bader charges", "method": {"name": "r²SCAN, with Bader's analysis of the density", "program": "our DFT code", "known_error": "In our tests on over 100 crystals, our DFT code's and VASP's mean charges of an element differed by 0.01 e in the median, and by about 0.3 e at most, in perchlorates, where our DFT code's match a calculation with all the electrons."}, "notes": ["Sites are numbered by element in the order of the structure's list, and are given only where an element's atoms differ by 0.05 e or more.", "A Bader charge is not an oxidation state: in a salt it's usually smaller, and in an alloy it also counts how the atoms share the space.", "Our own script averages the atoms' charges, and gives any maximum of the density on a bond between two like atoms of a non-metal or metalloid to those atoms.", "The values leave out spin–orbit coupling.", "The remaining notes are on the crystal's structure and ground state.", "r²SCAN can give a metal moments that are too large, or that the real one lacks, and can choose the wrong order."], "caution": "Some of these results are doubtful; see the notes after them.", "values": {"mean_charges_e": null}, "structure": {"cell": {"a": 12.459, "b": 17.823, "c": 8.956}, "sites": [["Ba", "4a", 0, 0, 0.25], ["Ba", "8g", 0, 0.2632, 0.25], ["Ba", "8j", 0.2318, 0.3781, 0], ["Sr", "4b", 0.5, 0, 0.25], ["Sr", "8j", 0.2331, 0.6208, 0], ["Ir", "8j", -0.0048, 0.6258, 0]], "relaxed_in": "r²SCAN", "starting_structure": "a calculated one from the Alexandria database"}, "ground_state": {"method": "r²SCAN", "program": "our DFT code", "energy_above_hull_meV_per_atom": 71, "magnetic_order": "ferromagnetic", "kind_of_order_is_decided_in_this_method": false}, "notes_on_the_results": {"notes": ["A run for this analysis departs from the ground state's: a moment differs by 0.79 μB. So one of the two isn't converged, or they are in different states. For that reason its figures, which follow, don't count as the crystal's values.", "Bader charges, in e, as each element's mean: Ba +0.61, Sr +0.37 and Ir −2.08.", "Where an element's atoms differ, their charges by site are: Ba1 +0.06, Ba2 +0.83, Ba3 +0.65, Sr1 +1.25 and Sr2 −0.06.", "The atoms' regions have mean volumes, in Å³, of: Ba 50.1, Sr 51.9 and Ir 45.4.", "The remaining notes are on the crystal's structure and ground state.", "The magnetic order is undecided, since a rougher run with opposed spins, which are slight within the atomic spheres, ended near or below parallel spins and wasn't followed up.", "In its magnetic order, a distortion shifts atoms by up to 0.02 Å, which is averaged out in the structure that is given."]}, "run_times": {"this_property": ["Our DFT code, r²SCAN single point with Bader charges, 2 runs (40 atoms, 48 k-points, spin-polarised): 36 min each on 16 vCPUs (Intel Xeon)."]}}